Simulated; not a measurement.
{"series": "The asymmetric 27.8° boundary (2 -8 7)/(-10 4 1) (Σ13) in cubic conductors", "what_changes": "the conductor", "about": "These values are gathered from the members' own records, and the series may have further members that aren't given here. A pair of members is compared in the methods that have both. The methods disagree on it if two put it in opposite orders, each by more than any stated margin, and it's otherwise too close to tell if one is within that margin. Signs are counted likewise. A percentage is null where the mean size is within the margin. Agreement between methods doesn't show that they're right.", "quantities": [{"quantity": "the specific resistance at 300 K, in fΩ m²", "methods_and_checks": [{"for": ["Cu (fcc)", "Al (fcc)", "Ir (fcc)", "Mo (bcc)", "Rh (fcc)", "W (bcc)"], "about": "Plane-wave DFT, of one flat boundary in a small repeat, which r²SCAN relaxed from learned potentials' proposals. A resistance is from the Landauer transmission, and leaves out the perfect crystals' ballistic one. This method missed its lab check. As a share of what measured polycrystals show for each boundary crossed, which is itself uncertain by up to twofold, the median resistance of three to five clean general boundaries was about 110% in Al, 30% in Cu and 30% in Ni. Against less certain measurements it was about 110% in Ag, 50% in Au and 90% in Mo. In Zn the search gave too few boundaries to compare. Earlier studies by this method missed too, as real boundaries in bulk metals resisted more than the calculated ones. These energies haven't been compared with measurements."}, {"for": ["Al3Li (L12)", "Al3Lu (L12)", "Al3Sc (L12)", "AuAl2 (fluorite)", "CoSi2 (fluorite)", "IrAl (CsCl type)", "Ni3Si (L12)", "NiAl (CsCl type)", "NiSi2 (fluorite)", "PtAl2 (fluorite)", "RhAl (CsCl type)", "RuAl (CsCl type)"], "about": "Plane-wave DFT, of one flat boundary in a small repeat, which r²SCAN relaxed from learned potentials' proposals. A resistance is from the Landauer transmission, and leaves out the perfect crystals' ballistic one. We found no usable measurement of the resistance of a boundary or fault in such a compound. On elemental metals' clean boundaries this method missed its lab check, as in earlier studies, since real polycrystals resisted up to several times as much. These energies haven't been compared with measurements."}, {"for": ["CoAl (CsCl type)"], "about": "A resistance is from the Landauer transmission, and leaves out the perfect crystals' ballistic one. We found no usable measurement of the resistance of a boundary or fault in such a compound. On elemental metals' clean boundaries this method missed its lab check, as in earlier studies, since real polycrystals resisted up to several times as much. These energies haven't been compared with measurements."}], "members": [{"member": "Cu (fcc)", "r²SCAN": 0.178, "PBEsol": 0.178, "LAK": 0.182}, {"member": "Al (fcc)", "r²SCAN": 0.377, "PBEsol": 0.333, "LAK": 0.385}, {"member": "Al3Li (L12)", "r²SCAN": 0.726, "PBEsol": 0.689, "LAK": 0.755}, {"member": "Al3Lu (L12)", "note": "Fewer than two of the independent searches ended on a form that r²SCAN puts within 0.03 J/m² of this one, so a lower one may well exist.", "r²SCAN": 1.82, "PBEsol": 1.76, "LAK": 1.83}, {"member": "Al3Sc (L12)", "r²SCAN": 1.78, "PBEsol": 1.76, "LAK": 1.81}, {"member": "AuAl2 (fluorite)", "note": "The disturbed atoms spread over 11 Å, which leaves on average only 4 Å of undisturbed crystal between one boundary and the next, so thicker grains may give other values. In PBEsol and PBEsol+SOC: a crystal's potential in the slab strays from its bulk's by over 0.15 eV somewhere, so the slab may be too short.", "r²SCAN": 1.02, "PBEsol": 0.973, "LAK": 1.03, "PBEsol+SOC": 1.16}, {"member": "CoAl (CsCl type)"}, {"member": "CoSi2 (fluorite)", "note": "Fewer than two of the independent searches ended on a form that r²SCAN puts within 0.03 J/m² of this one, so a lower one may well exist. In r²SCAN another form, within 0.04 J/m² of this one, resists 9% less.", "r²SCAN": 2.04, "PBEsol": 1.93, "LAK": 2.14}, {"member": "Ir (fcc)", "r²SCAN": 0.549, "PBEsol": 0.539, "LAK": 0.573, "PBEsol+SOC": 0.57}, {"member": "IrAl (CsCl type)", "note": "In r²SCAN another form, within 0.02 J/m² of this one, resists 7% less. In r²SCAN, PBEsol, LAK and PBEsol+SOC: a crystal's potential in the slab strays from its bulk's by over 0.15 eV somewhere, so the slab may be too short. In LAK: the sum over k-points may be over 5% off.", "r²SCAN": 7.4, "PBEsol": 6.72, "LAK": 9.39, "PBEsol+SOC": 7.64}, {"member": "Mo (bcc)", "r²SCAN": 0.951, "PBEsol": 0.908, "LAK": 1.0}, {"member": "Ni3Si (L12)", "note": "Atoms in the middle between the two boundaries lie up to 0.2 Å from the crystal's sites, so the junction is strained where it meets the perfect crystals, and a longer cell may give other values.", "r²SCAN": 7.63, "PBEsol": 8.62, "LAK": 6.48}, {"member": "NiAl (CsCl type)", "note": "In r²SCAN another form, within 0.01 J/m² of this one, resists 5% less.", "r²SCAN": 0.672, "PBEsol": 0.647, "LAK": 0.717}, {"member": "NiSi2 (fluorite)", "note": "In PBEsol: a crystal's potential in the slab strays from its bulk's by over 0.15 eV somewhere, so the slab may be too short.", "r²SCAN": 4.12, "PBEsol": 3.45, "LAK": 4.64}, {"member": "PtAl2 (fluorite)", "note": "Atoms in the middle between the two boundaries lie up to 0.2 Å from the crystal's sites, so the junction is strained where it meets the perfect crystals, and a longer cell may give other values. In PBEsol and PBEsol+SOC: a crystal's potential in the slab strays from its bulk's by over 0.15 eV somewhere, so the slab may be too short.", "r²SCAN": 0.973, "PBEsol": 0.934, "LAK": 0.988, "PBEsol+SOC": 1.02}, {"member": "Rh (fcc)", "r²SCAN": 0.373, "PBEsol": 0.382, "LAK": 0.361}, {"member": "RhAl (CsCl type)", "note": "Fewer than two of the independent searches ended on a form that r²SCAN puts within 0.03 J/m² of this one, so a lower one may well exist. In r²SCAN another form, within 0.04 J/m² of this one, resists 17% more.", "r²SCAN": 3.56, "PBEsol": 3.41, "LAK": 3.86}, {"member": "RuAl (CsCl type)", "note": "Fewer than two of the independent searches ended on a form that r²SCAN puts within 0.03 J/m² of this one, so a lower one may well exist. In r²SCAN another form, within 0.03 J/m² of this one, resists 19% less.", "r²SCAN": 1.45, "PBEsol": 1.4, "LAK": 1.53}, {"member": "W (bcc)", "r²SCAN": 1.5, "PBEsol": 1.39, "LAK": 1.73, "PBEsol+SOC": 1.63}]}, {"quantity": "the energy, in J/m²", "methods_and_checks": [{"for": ["Cu (fcc)", "Al (fcc)", "Ir (fcc)", "Mo (bcc)", "Rh (fcc)", "W (bcc)"], "about": "Plane-wave DFT, of one flat boundary in a small repeat, which r²SCAN relaxed from learned potentials' proposals. A resistance is from the Landauer transmission, and leaves out the perfect crystals' ballistic one. This method missed its lab check. As a share of what measured polycrystals show for each boundary crossed, which is itself uncertain by up to twofold, the median resistance of three to five clean general boundaries was about 110% in Al, 30% in Cu and 30% in Ni. Against less certain measurements it was about 110% in Ag, 50% in Au and 90% in Mo. In Zn the search gave too few boundaries to compare. Earlier studies by this method missed too, as real boundaries in bulk metals resisted more than the calculated ones. These energies haven't been compared with measurements."}, {"for": ["Al3Li (L12)", "Al3Lu (L12)", "Al3Sc (L12)", "AuAl2 (fluorite)", "CoSi2 (fluorite)", "IrAl (CsCl type)", "Ni3Si (L12)", "NiAl (CsCl type)", "NiSi2 (fluorite)", "PtAl2 (fluorite)", "RhAl (CsCl type)", "RuAl (CsCl type)"], "about": "Plane-wave DFT, of one flat boundary in a small repeat, which r²SCAN relaxed from learned potentials' proposals. A resistance is from the Landauer transmission, and leaves out the perfect crystals' ballistic one. We found no usable measurement of the resistance of a boundary or fault in such a compound. On elemental metals' clean boundaries this method missed its lab check, as in earlier studies, since real polycrystals resisted up to several times as much. These energies haven't been compared with measurements."}, {"for": ["CoAl (CsCl type)"], "about": "A resistance is from the Landauer transmission, and leaves out the perfect crystals' ballistic one. We found no usable measurement of the resistance of a boundary or fault in such a compound. On elemental metals' clean boundaries this method missed its lab check, as in earlier studies, since real polycrystals resisted up to several times as much. These energies haven't been compared with measurements."}], "members": [{"member": "Cu (fcc)", "r²SCAN": 0.81, "PBEsol": 0.85, "RPBE": 0.66}, {"member": "Al (fcc)", "r²SCAN": 0.59, "PBEsol": 0.5, "RPBE": 0.44}, {"member": "Al3Li (L12)", "r²SCAN": 0.56, "PBEsol": 0.54, "RPBE": 0.49}, {"member": "Al3Lu (L12)", "note": "Fewer than two of the independent searches ended on a form that r²SCAN puts within 0.03 J/m² of this one, so a lower one may well exist.", "r²SCAN": 1.03, "PBEsol": 1.01, "RPBE": 0.82}, {"member": "Al3Sc (L12)", "r²SCAN": 1.06, "PBEsol": 1.02, "RPBE": 0.88}, {"member": "AuAl2 (fluorite)", "note": "The disturbed atoms spread over 11 Å, which leaves on average only 4 Å of undisturbed crystal between one boundary and the next, so thicker grains may give other values. In PBEsol and PBEsol+SOC: a crystal's potential in the slab strays from its bulk's by over 0.15 eV somewhere, so the slab may be too short.", "r²SCAN": 0.99, "PBEsol": 0.9, "RPBE": 0.78}, {"member": "CoAl (CsCl type)"}, {"member": "CoSi2 (fluorite)", "note": "Fewer than two of the independent searches ended on a form that r²SCAN puts within 0.03 J/m² of this one, so a lower one may well exist. In r²SCAN another form, within 0.04 J/m² of this one, resists 9% less.", "r²SCAN": 1.4, "PBEsol": 1.29, "RPBE": 1.13}, {"member": "Ir (fcc)", "r²SCAN": 1.68, "PBEsol": 1.83, "RPBE": 1.53}, {"member": "IrAl (CsCl type)", "note": "In r²SCAN another form, within 0.02 J/m² of this one, resists 7% less. In r²SCAN, PBEsol, LAK and PBEsol+SOC: a crystal's potential in the slab strays from its bulk's by over 0.15 eV somewhere, so the slab may be too short. In LAK: the sum over k-points may be over 5% off.", "r²SCAN": 1.67, "PBEsol": 1.64, "RPBE": 1.42}, {"member": "Mo (bcc)", "r²SCAN": 2.17, "PBEsol": 2.1, "RPBE": 1.94}, {"member": "Ni3Si (L12)", "note": "Atoms in the middle between the two boundaries lie up to 0.2 Å from the crystal's sites, so the junction is strained where it meets the perfect crystals, and a longer cell may give other values.", "r²SCAN": 1.38, "PBEsol": 1.4, "RPBE": 1.11}, {"member": "NiAl (CsCl type)", "note": "In r²SCAN another form, within 0.01 J/m² of this one, resists 5% less.", "r²SCAN": 1.36, "PBEsol": 1.26, "RPBE": 1.12}, {"member": "NiSi2 (fluorite)", "note": "In PBEsol: a crystal's potential in the slab strays from its bulk's by over 0.15 eV somewhere, so the slab may be too short.", "r²SCAN": 1.08, "PBEsol": 1.1, "RPBE": 0.93}, {"member": "PtAl2 (fluorite)", "note": "Atoms in the middle between the two boundaries lie up to 0.2 Å from the crystal's sites, so the junction is strained where it meets the perfect crystals, and a longer cell may give other values. In PBEsol and PBEsol+SOC: a crystal's potential in the slab strays from its bulk's by over 0.15 eV somewhere, so the slab may be too short.", "r²SCAN": 0.93, "PBEsol": 0.82, "RPBE": 0.81}, {"member": "Rh (fcc)", "r²SCAN": 1.39, "PBEsol": 1.54, "RPBE": 1.25}, {"member": "RhAl (CsCl type)", "note": "Fewer than two of the independent searches ended on a form that r²SCAN puts within 0.03 J/m² of this one, so a lower one may well exist. In r²SCAN another form, within 0.04 J/m² of this one, resists 17% more.", "r²SCAN": 1.79, "PBEsol": 1.76, "RPBE": 1.52}, {"member": "RuAl (CsCl type)", "note": "Fewer than two of the independent searches ended on a form that r²SCAN puts within 0.03 J/m² of this one, so a lower one may well exist. In r²SCAN another form, within 0.03 J/m² of this one, resists 19% less.", "r²SCAN": 1.78, "PBEsol": 1.77, "RPBE": 1.58}, {"member": "W (bcc)", "r²SCAN": 2.85, "PBEsol": 2.71, "RPBE": 2.53}]}]}